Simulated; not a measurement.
{"material": "amorphous Ta₄₁Hf₂₇Zr₂₇Al₅ oxide", "nominal_atomic_percent": {"Al": 1.57, "Hf": 8.49, "O": 68.55, "Ta": 12.89, "Zr": 8.49}, "how_its_cells_were_made": "The learned potential PET-MAD-S 1.6 cooled 6 melts of about 101 atoms (starting temperature 4200 to 4500 K) at 92 to 99 K/ps, with its pressure corrected to DFT's, to 45% of their starting temperature, and then to 300 K in a few ps. VASP, in r²SCAN+rVV10 without spin, then relaxed each glass's atoms and volume at 0 K. Springs kept the hot anions from pairing. So fast a quench leaves more disorder than a real glass has, and the composition may really crystallise or unmix.", "cell": "Number 4 of 6. One cell's values scatter about the glass's.", "atoms_in_the_cell": {"Al": 1, "Hf": 8, "O": 68, "Ta": 13, "Zr": 9}, "structure": {"method": "A learned potential's quench, last relaxed in r²SCAN+rVV10 by our DFT code.", "cubic_cell_side_angstrom": 10.777, "positions_angstrom": {"Al": [[1.69, 0.78, 0.92]], "Hf": [[2.48, 5.34, 0.07], [9.05, 4.48, 3.85], [6.84, 0.92, 9.02], [0.72, 3.2, 2.12], [3.74, 1.74, 5.69], [5.29, 8.45, 0.06], [10.51, 1.94, 9.06], [6.05, 3.75, 7.18]], "O": [[6.86, 2.11, 0.1], [9.93, 0.03, 5.91], [8.17, 8.08, 6.8], [7.55, 5.24, 7.01], [7.44, 2.22, 7.44], [7.73, 7.86, 3.13], [2.66, 7.1, 4.86], [4.24, 6.58, 9.96], [8.39, 0.03, 1.55], [2.47, 4.9, 2.16], [1.42, 5.19, 6.42], [5.19, 5.57, 6.49], [9.91, 2.22, 7.14], [10.11, 5.87, 8.12], [0.82, 7.58, 2.51], [2.56, 2.46, 1.78], [3.71, 3.64, 7.21], [7.14, 10.64, 5.4], [6.03, 8.02, 8.56], [2.84, 10.71, 1.97], [5.51, 2.55, 5.7], [9.27, 3.33, 9.97], [6.64, 10.03, 10.17], [4.21, 5.37, 3.78], [2.97, 3.43, 4.71], [0.01, 7.82, 6.74], [0.21, 1.77, 0.42], [7.29, 7.85, 0.5], [1.78, 9.7, 4.52], [2.45, 7.26, 0.79], [3.29, 1.03, 7.61], [8.66, 2.36, 4.6], [9.41, 8.9, 9.53], [1.4, 1.53, 5.45], [5.45, 9.86, 1.62], [1.32, 8.18, 9.12], [0.35, 3.82, 3.97], [8.14, 10.52, 7.7], [4.98, 7.04, 1.7], [3.67, 3.81, 10.27], [1.69, 5.4, 9.11], [7.34, 5.08, 0.46], [1.35, 2.93, 8.25], [7.18, 4.99, 3.64], [9.23, 5.94, 2.19], [1.17, 9.96, 0.19], [0.65, 4.43, 0.54], [2.55, 9.35, 7.06], [10.54, 6.7, 10.59], [5.33, 2.44, 8.88], [3.87, 9.43, 9.94], [3.18, 6.8, 7.39], [4.5, 1.73, 3.34], [9.5, 6.53, 4.69], [9.97, 9.48, 3.87], [0.4, 0.08, 8.43], [5.85, 4.96, 8.89], [8.84, 0.75, 9.84], [9.37, 3.42, 1.98], [9.72, 8.62, 1.35], [5.65, 10.61, 7.76], [4.13, 10.64, 5.01], [2.55, 1.22, 10.08], [5.21, 4.03, 1.73], [5.16, 8.38, 6.02], [0.49, 1.11, 2.78], [9.6, 4.46, 5.85], [3.94, 8.71, 3.48]], "Ta": [[8.31, 9.45, 0.18], [9.6, 7.8, 3.21], [8.4, 1.26, 6.04], [0.45, 0.14, 4.4], [3.18, 2.55, 8.77], [1.19, 6.69, 7.87], [0.69, 8.13, 0.57], [9.03, 6.25, 6.63], [3.34, 8.83, 5.49], [4.35, 10.55, 2.9], [6.63, 9.4, 6.76], [3.82, 3.52, 2.87], [4.96, 6.57, 8.23]], "Zr": [[3.38, 5.28, 5.69], [0.51, 3.38, 6.06], [6.88, 6.29, 2.17], [2.36, 10.12, 8.96], [5.83, 3.81, 10.6], [3.15, 6.93, 2.8], [8.76, 1.8, 0.84], [9.94, 9.44, 7.68], [9.47, 5.07, 0.25]]}}, "density": {"method": "The volume that VASP's r²SCAN+rVV10 gave after the learned potential's quench.", "known_error": "It was 4% from the measured density (root mean square) in 45 oxide glasses and dense films.", "g_per_cm3": 7.58}, "thermal_conductivity": {"method": "Calculated by the harmonic theory of Allen and Feldman, in r²SCAN+rVV10 without spin, by our plane-wave PAW DFT code. That relaxed the cell's atoms again at its volume, to 0.003 eV/Å, and found its force constants by perturbation theory, at 500 eV and Γ. They were interpolated to 4×4×4 wavevectors, with the long-ranged forces of the Born charges. A mode's diffusivity sums its couplings to the others by the heat flux, and we gave that sum's delta function a Gaussian's standard deviation of 1.2 meV, which is four spacings of the lower half of the modes. The modes have Bose–Einstein statistics, and the structure is frozen at every temperature. Anharmonicity, the long free paths of sound waves, any electrons' heat and a film's interfaces are left out.", "known_error": "It usually reads low, and it failed its check on films. For about 55 bulk oxide glasses at room temperature, it gave a median 0.8 of the measured value, and 0.65 to 1.1 for eight in ten. About a quarter of those were measured as diffusivities, which we multiplied by our own heat capacities. For 19 oxide and nitride films the median was 0.8 too, but that range was 0.5 to 1.6, and it predicted the changes between one laboratory's films no better than assuming none. In–Zn and In–Ga–Zn oxides read 0.45 to 0.75, and no oxide of Hf or Zr could be checked. Other temperatures are nearly unchecked, and the cold values can be much lower still, as Si₃N₄'s was at 100 K.", "at_300_k_w_per_m_k": 0.813, "along_x_y_and_z_at_300_k_w_per_m_k": [0.744, 0.874, 0.821], "by_temperature_w_per_m_k": {"100 K": 0.387, "150 K": 0.543, "200 K": 0.662, "250 K": 0.749, "300 K": 0.813, "400 K": 0.894, "500 K": 0.941, "600 K": 0.968}}, "dielectric_response": {"method": "Perturbation theory in r²SCAN+rVV10 by our DFT code, on a shifted 2×2×2 mesh, with the ions' part from the harmonic modes at Γ. One soft mode can dominate that part in a cell.", "known_error": "These weren't themselves checked against measurements. In 356 oxide cells both constants were a median 2% above those of a method in VASP, whose static constant erred by about 25% against measured oxides. That one was 1.6 to 1.8 times too high for five of nine films with much La or Zr, and only 0.4 to 0.6 of the four highest measured constants, those of Nb₂O₅, SrTa₂O₆, LaLuO₃ and a bismuth borate.", "electronic_dielectric_constant": 4.45, "static_dielectric_constant": 21.8, "mean_born_charges_e": {"Al": 3.74, "Hf": 5.14, "O": -2.49, "Ta": 5.96, "Zr": 5.24}}, "run_times": ["r²SCAN+rVV10 relaxation, perturbation theory with a field and Allen–Feldman sums in our DFT code (99 atoms): 626 s on 16 vCPUs (AMD EPYC)."]}